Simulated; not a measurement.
{"formula": "Ti2TaCo", "space_group": "P4/mmm", "property": "magnetic ground state among collinear orders", "method": {"name": "r²SCAN", "program": "dft", "known_error": "On metals of V to Ni other than oxides and halides in our tests, it told rightly whether a magnet has a net moment or is an antiferromagnet in 82 of 96, made strong magnets' net moments 14% too large on average, and gave moments to 13 of 22 that have no magnetic order. Its competing phases and elements may have used any of our builds. Put on one zero, their energies agreed within 0.13 meV per atom in nine of ten, but about one magnetic run in fifty ended in another state."}, "notes": ["The moments are spins alone, and a site's is that within a sphere whose radius is about 0.4 of its atom's shortest bond.", "The values with spin–orbit coupling rest on a further run, with no atom moved and the spins started along c. All the others leave it out.", "Moments that are too large can reverse the polarisation's sign, as they do in iron.", "r²SCAN puts the magnetic metals Cr, Fe and Co too low in energy beside many of their compounds, so one that has been made can seem unstable, most of all where that element is among its competing phases.", "In our tests r²SCAN made most magnetic metals' net moments too large, a few by over half. A weak moment can be several times too large, and even a large one may not be real."], "caution": "Some of these results are doubtful; see the notes after them.", "structure": {"cell": {"a": 2.979, "c": 6.966}, "sites": [["Ti", "2g", 0, 0, 0.2838], ["Ta", "1c", 0.5, 0.5, 0], ["Co", "1d", 0.5, 0.5, 0.5]], "relaxed_in": "r²SCAN", "starting_structure": "a calculated one from the Alexandria database"}, "values": {"magnetic_order": "ferromagnetic", "kind_of_order_is_decided_in_this_method": false, "net_moment_μB_per_formula_unit": 0.77, "magnetisation_T": 0.14, "site_moments_μB": {"Ti": -0.12, "Ta": -0.04, "Co": 1.33}, "spin_polarisation_at_fermi_level_percent": -10, "with_spin_orbit": {"sizes_of_spin_moments_μB": {"Co": 1.33}, "net_spin_moment_μB_per_formula_unit": 0.76}, "without_it_on_the_same_k_points": {"sizes_of_spin_moments_μB": {"Co": 1.33}, "net_spin_moment_μB_per_formula_unit": 0.76}, "list_of_orders": [{"order": "parallel spins", "energy_meV_per_magnetic_atom": 0}, {"order": "spins opposed in none of the Co–Co pairs at 2.98 Å and half at 6.97 Å", "energy_meV_per_magnetic_atom": 4.8}, {"order": "spins opposed in none of the Co–Co pairs at 2.98 Å and all at 6.97 Å", "energy_meV_per_magnetic_atom": 13.7}, {"order": "spins opposed in half of the Co–Co pairs at 2.98 Å and none at 6.97 Å", "energy_meV_per_magnetic_atom": 47}, {"order": "spins opposed in all of the Co–Co pairs at 2.98 Å and none at 6.97 Å", "energy_meV_per_magnetic_atom": 70}]}, "ground_state": {"method": "r²SCAN", "program": "dft", "energy_above_hull_meV_per_atom": 41}, "notes_on_the_results": {"notes": ["By their coarse meshes of k-points, the list's energies can be several meV off.", "The polarisation is averaged over about 0.1 eV, and is negative since it favours the minority spin.", "The magnetic order is undecided, since the lowest states are too close to rank with confidence. One of them has opposed spins and no net moment, and the values are for another.", "This is the lowest state found from ten collinear starts. The list's distances and energies, per Co, are from rougher runs with fewer k-points, on the structure relaxed from parallel spins. With the full k-points, and relaxed only where that promised a gain, the best other state lies 2.9 meV per Co higher. The list leaves out further states, from +53 up."]}}